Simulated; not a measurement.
{"fragment": "MoCp2Cl2", "formula": "MoC10H10Cl2", "covered_by": "Cl*, 12 in the cell, or 6.8 a nm²", "abbreviations": {"Cp": "cyclopentadienyl, C5H5"}, "face": "Mo(110)", "about": "Part of a network of reactions for the thermal atomic layer deposition of Mo on itself. The slab was cut from the crystal at rev-vdW-DF2's lattice (a = 3.149 Å), and is 6.7 Å thick, with its lowest 50% of atoms held. In rev-vdW-DF2's tests of this slab with Cl, CO and an adatom, a finer k-mesh than the energies' moved an energy of adsorption by up to 0.03 eV (1.5%), a wider cell (where the site was the same) by 0.02 eV (0.8%), and more held layers by 0.02 eV (0.9%), where the percentages are of those energies' mean size. ", "method": "Plane-wave PAW DFT in our DFT code. rev-vdW-DF2 made the structures and vibrations, from starts that learned potentials proposed, and r²SCAN+rVV10, optB88-vdW and RPBE are single points on those structures. optB88-vdW is close kin to rev-vdW-DF2, so their agreement shows little. RPBE has no dispersion, so it binds large fragments too weakly, to the slab and to each other. A star marks what is adsorbed. Energies are electronic, with no zero-point energy unless they say so. PET-MAD ran with D3 dispersion. The slab is Mo100, with its lowest 50 atoms held, in a cell of 1.75 nm² by 27.5 Å, with a dipole correction. Its k-mesh is 2×2 shifted for structures and 3×3 for energies, which are extrapolated from a Gaussian smearing of 0.2 eV. Each energy had a search for lower electronic states. rev-vdW-DF2's also tested for a magnet, and the other methods have spin only where it found one. In a bond or a structure the slab's atoms are marked (s) and the layer's (l), and z is from the slab's highest atom under the layer alone. Atoms count as bonded within 1.22 times the sum of their covalent radii plus 0.1 Å, and hollows of different stacking aren't told apart. Wavenumbers are with the slab held still, so by the reduced mass the stretch of a bond to one of its atoms is too low, by up to about half where that atom is much the lighter. The layer is held still too, so the stretch of a heavy atom's bond to one of its light atoms can be several times too low. The layer's copies are spectators, and whatever the equation names is added to them. Every structure has that same count, which stay whole on the slab but are arranged anew, and its energy is taken against the layer alone, as its own search arranged it, which needn't be the lowest way. What is added can squeeze the spectators into the rest of a small cell, which can cost more than on a wide face at this coverage. Only a metal atom that is added, bare or in a complex, may bond to spectators, and not if one of its ligands is their like. Any other bond to one counts as another species, and so as another step. Whether such a layer would form, or last at a process's temperature, isn't tested here.", "the_layer_alone_in_rev-vdW-DF2": {"copies_by_their_bonds": {"Cl to 3 Mo": 11, "Cl to 2 Mo": 1}}, "known_errors": ["Against 9 binding energies of H, O and small molecules on Ru, Rh and Ir, derived from measurements, the mean absolute error was 0.33 eV (29% of the mean size) in rev-vdW-DF2, 0.49 (43%) in r²SCAN+rVV10, 0.33 (29%) in optB88-vdW and 0.29 (25%) in RPBE. In rev-vdW-DF2, all of them were too strong. RPBE's error is mostly that of NH₃ and two alkanes, which it binds too weakly or not at all. In rev-vdW-DF2, 7 differences between them of over 0.2 eV (0.61 on average) were 25% off, and 100% had the right sign. So rev-vdW-DF2 missed our pass mark (0.2 eV and 25%, with differences under 50% off and 85% right in sign). Trends between faces are barely tested. No measured case had a halogen, a precursor or a large ligand, or was on Mo or a compound.", "In all 26 whole reactions that were checked against tabulated enthalpies (of metal halides, carbonyls and RuO₄), all four methods put the way from the gaseous precursor to the film too far uphill, by a mean 1.6 to 1.9 eV a molecule (47% to 57% of the mean size). Their spread doesn't show this error, and how it's shared among the steps is unknown.", "That check is of clean faces. Among spectators only two values were checked, water's binding among O on Ru and CO's barrier to burning among O on Rh (with 0.44 of a layer, against the measured 0.5), and the mean absolute error was 0.18 eV (20% of the mean size) in rev-vdW-DF2, 0.33 (37%) in r²SCAN+rVV10, 0.18 (21%) in optB88-vdW and 0.27 (30%) in RPBE. These are too few for a pass.", "A lower arrangement may exist. A fragment that is no step's reactant has seldom had such a start.", "Of 161 random states and tops on covered faces, a search twice as long from another seed found one lower by over 0.1 eV for 29 (18%), by 1.12 eV at most, and only a higher one for 25. It found one for 1 of the 2 that had none.", "In 14 random cases with no spin in the narrower cells, VASP's r²SCAN+rVV10 gave the saddles' heights over their two ends within 0.008 eV of this program's on average (1.0% of their mean size), and 0.04 eV at worst."], "search": "The learned potential PET-MAD relaxed 56 starts, and then 32 changes to the lowest. The starts brought the free molecule down onto the layer or into a hole in it, or took its poses from the clean face, so a lower form may lie behind a barrier. One more had DFT's state on the clean face, held while the spectators settled. Some were set aside, as it broke up (1 start). Another learned potential relaxed the lowest again. DFT relaxed 7 of the proposed structures. The given state is from one that was taken from the path of a step.", "reaction": "MoCp2Cl2(g) → MoCp2Cl2*", "its_energy_eV": {"covered": {"rev-vdW-DF2": -1.47, "r²SCAN+rVV10": -1.7, "optB88-vdW": -1.64, "RPBE": 0.67, "range": "2.37 eV, 173% of their mean size (0.23 eV without RPBE)", "signs": "differ, but only by RPBE's"}, "clean": {"rev-vdW-DF2": -3.28, "r²SCAN+rVV10": -3.61, "optB88-vdW": -3.09, "RPBE": -0.93}}, "rise_from_the_clean_face_eV": {"rev-vdW-DF2": 1.81, "r²SCAN+rVV10": 1.91, "optB88-vdW": 1.45, "RPBE": 1.59, "range": "0.46 eV, 27% of their mean size (0.46 eV without RPBE)", "signs": "agree"}, "in_rev-vdW-DF2": {"bonded": "Cl to 2 Mo; Cl to 1 Mo", "bonded_on_the_clean_face": "Mo to 1 Mo; C to 2 Mo (×2); C to 1 Mo (×3); H to 1 Mo; Cl to 2 Mo; Cl to 1 Mo", "bonds_to_the_slab_Å": {"Cl22–Mo(s)": [2.53, 2.64], "Cl23–Mo(s)": [2.53]}, "own_bonds_Å": {"Mo1–C2": 2.27, "Mo1–C4": 2.28, "C2–C4": 1.43, "Mo1–C6": 2.34, "C4–C6": 1.44, "Mo1–C8": 2.39, "C6–C8": 1.41, "Mo1–C10": 2.29, "C2–C10": 1.44, "C8–C10": 1.42, "Mo1–C12": 2.37, "Mo1–C14": 2.36, "C12–C14": 1.42, "Mo1–C16": 2.29, "C14–C16": 1.42, "Mo1–C18": 2.24, "C16–C18": 1.44, "Mo1–C20": 2.28, "C12–C20": 1.42, "C18–C20": 1.44, "Mo1–Cl22": 2.64, "Mo1–Cl23": 2.54}, "bader_charge_e": -0.22, "bader_charges_e": {"Mo1": 1.36, "C2": -0.13, "C4": -0.12, "C6": -0.12, "C8": -0.09, "C10": -0.13, "C12": -0.1, "C14": -0.1, "C16": -0.14, "C18": -0.13, "C20": -0.14, "Cl22": -0.6, "Cl23": -0.58}, "work_function_eV": {"the_layer_alone": 4.7, "with_it": 3.44}, "wavenumbers_cm-1": "38 49 50 66 75 83 92 125 160 165 185 202 205 223 229 315 331 339 354 368 398 571 576 584 585 771 792 796 815 817 819 821 824 856 863 895 909 921 922 977 980 1007 1010 1040 1046 1049 1061 1105 1112 1240 1245 1339 1341 1356 1361 1398 1404 1414 1425 3105 3127 3143 3144 3148 3153 3157 3159 3164 3172", "to_the_nearest_spectators_Å": ["H13–Cl(l) 2.69", "H9–Cl(l) 2.95", "H13–Cl(l) 3.19"], "structure_Å": "Mo1 0.00 0.00 4.24; C2 -2.02 -0.88 4.79; H3 -2.19 -1.95 4.89; C4 -1.66 0.05 5.81; H5 -1.49 -0.20 6.85; C6 -1.61 1.37 5.24; H7 -1.36 2.29 5.77; C8 -1.99 1.27 3.89; H9 -2.05 2.09 3.17; C10 -2.19 -0.10 3.59; H11 -2.44 -0.50 2.61; C12 2.32 0.45 4.27; H13 2.84 0.91 3.43; C14 2.15 -0.95 4.48; H15 2.49 -1.73 3.81; C16 1.39 -1.15 5.65; H17 1.13 -2.11 6.09; C18 1.10 0.15 6.19; H19 0.61 0.36 7.13; C20 1.65 1.15 5.31; H21 1.65 2.23 5.46; Cl22 0.45 1.36 2.03; Cl23 0.05 -1.82 2.47; Mo(s) -0.88 0.95 -0.09; Mo(s) 1.85 0.87 -0.14; Mo(s) 0.11 -1.67 -0.06; Cl(l) 4.17 -0.82 1.86; Cl(l) -2.04 4.81 2.03; Cl(l) 5.12 2.48 1.86"}, "notes": ["MoCp2Cl2* is bound differently on the clean face (Mo to 1 Mo; C to 2 Mo (×2); C to 1 Mo (×3); H to 1 Mo; Cl to 2 Mo; Cl to 1 Mo), so the two faces' values are of unlike states."], "doubts": ["Some of these results are doubtful; see the notes after them."], "notes_on_the_results": {"doubts": ["In rev-vdW-DF2 3 of 7 starts of MoCp2Cl2* didn't stay as they were. The lowest of those became MoH(cyclo[CCHCHCHCH])CpCl2*, 0.54 eV below the given state, which may be short-lived.", "In rev-vdW-DF2 1 of 5 starts of MoCp2Cl2* on the clean face didn't stay as they were. The lowest of those became Mo(cyclo[CCHCHCHCH])CpCl* + Cl* + H*, 3.15 eV below the given state, which may be short-lived.", "On PET-MAD 28 of 64 starts of MoCp2Cl2* on the clean face broke up, so it may split as it lands. Its state is only the lowest that stayed whole."]}, "run_times": ["a search for a fragment's layers with the learned potential PET-MAD (125 atoms): 3,703 s on 16 vCPUs (Intel Xeon).", "anneals by molecular dynamics, and relaxations with a learned potential, and not DFT (112 atoms): 143 s on one shared H100.", "relaxations with a learned potential, and not DFT, 2 runs (112 to 135 atoms): 2 s each on one shared H100.", "rev-vdW-DF2 relaxation of a slab in our DFT code, 11 runs (112 to 135 atoms): 140 to 4,998 s each on 16 vCPUs (AMD EPYC, Intel Xeon).", "rev-vdW-DF2 single point on a slab in our DFT code, with a search for lower electronic states, 2 runs (112 atoms): 100 to 813 s each on 16 vCPUs (AMD EPYC, Intel Xeon).", "a search for a fragment's poses with the learned potential PET-MAD (123 atoms): 696 s on 16 vCPUs (AMD EPYC).", "a search for a fragment's poses among spectators with the learned potential PET-MAD (135 atoms): 792 s on 16 vCPUs (Intel Xeon).", "a search for spectators' places around a held fragment with the learned potential PET-MAD (135 atoms): 139 s on 16 vCPUs (Intel Xeon).", "a run of our DFT code that needed more memory, 2 runs (112 to 135 atoms): 548 to 932 s each on 16 vCPUs (Intel Xeon).", "rev-vdW-DF2 single point on a slab in our DFT code, with a search for lower electronic states, 2 runs (112 to 135 atoms): 329 to 616 s each on 32 vCPUs (AMD EPYC, Intel Xeon).", "r²SCAN+rVV10 single point on a slab in our DFT code, with a search for lower electronic states, 2 runs (112 to 135 atoms): 969 to 1,052 s each on 16 vCPUs (Intel Xeon).", "optB88-vdW single point on a slab in our DFT code, with a search for lower electronic states, 2 runs (112 to 135 atoms): 95 to 98 s each on 16 vCPUs (AMD EPYC).", "RPBE single point on a slab in our DFT code, with a search for lower electronic states, 2 runs (112 to 135 atoms): 114 to 142 s each on 16 vCPUs (AMD EPYC, Intel Xeon).", "rev-vdW-DF2 force constants of an adsorbate by finite differences in our DFT code, 4 runs (135 atoms): 1,689 to 4,930 s each on 16 vCPUs (Intel Xeon)."]}